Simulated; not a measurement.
{"formula": "PbS", "space_group": "P6_3mc", "property": "refractive index and optical absorption", "method": {"name": "r²SCAN+rVV10 by independent particles, moved to HSE06's gap, without excitons, local fields, phonons or spin–orbit coupling", "program": "dft", "known_error": "In our test on PbTe, whose gap spin–orbit coupling nearly closes, this method falsely made it a solar cell of 28% efficiency."}, "notes": ["The onsets share the error of HSE06's gap. In our tests on 56 compounds of Tl, Pb or Bi, HSE06 without spin–orbit coupling missed the measured gap by 0.5 eV on average, and was usually too wide.", "Coordinates of k are in the reciprocal axes of the conventional cell.", "The remaining notes are on the crystal's structure and ground state.", "The ground state's two gaps alone don't show whether spin–orbit coupling has inverted the bands.", "Without spin–orbit coupling, the gap in r²SCAN+rVV10 of a compound of Pb, Bi or Po can be far wider than the real one, as it is in PbTe and Bi₂Te₃.", "With spin–orbit coupling a gap in r²SCAN+rVV10 is usually too narrow, unless the bands are inverted, so it needn't be nearer the real one than the gap without."], "caution": "Some of these results are doubtful; see the notes after them.", "values": {"refractive_index_at_long_wavelengths": 3.32, "electronic_permittivity": 11.0, "refractive_index_at_589_nm": 3.9, "refractive_index_at_589_nm_by_polarisation": {"across c": 3.79, "along c": 4.12}, "birefringence_at_long_wavelengths": 0.259, "birefringence_at_589_nm": 0.326, "abbe_number": null, "onset_of_direct_absorption_at_1_per_μm_eV": 1.07, "onset_above_band_gap_eV": 0.39, "onset_of_direct_absorption_at_10_per_μm_eV": 2.32, "direct_absorption_at_589_nm_per_μm": 5.0, "efficiency_of_an_ideal_solar_cell_0.5_μm_thick_by_direct_absorption_percent": 15.6}, "measured": ["Measured on PbS (NaCl type, Fm-3m): electronic permittivity 18.4 (77 K).", "Measured on PbS (NaCl type, Fm-3m): electronic permittivity 18.5.", "Measured on PbS (phase not stated): electronic permittivity 17.2 (optical frequency).", "Measured on PbS (Fm-3m): refractive index 3.91.", "Measured on PbS (Fm-3m): refractive index 4.1 (bulk).", "Measured on PbS (galena, Fm-3m): refractive index 4.3 (at 589 nm).", "Measured on PbS (Fm-3m): refractive index 4.19 (at 6000 nm).", "Measured on PbS (galena, Fm-3m): refractive index 4.3 (single crystal, absorbing crystal)."], "structure": {"cell": {"a": 4.085, "c": 7.473}, "sites": [["Pb", "2a", 0, 0, 0], ["S", "2b", "1/3", "2/3", 0.2136]], "relaxed_in": "r²SCAN+rVV10", "starting_structure": "a calculated one from the Open Quantum Materials Database"}, "ground_state": {"method": "r²SCAN+rVV10", "program": "dft", "energy_above_hull_meV_per_atom": 65, "magnetic_order": "none"}, "notes_on_the_results": {"notes": ["Spin–orbit coupling takes much of HSE06's least direct gap, so this spectrum, which lacks it, may be far from the real one.", "Every transition is moved up by 0.10 eV, which makes the least direct gap 1.07 eV, as in HSE06. The band gap in HSE06 is 0.69 eV, and without phonons nothing is absorbed between the two.", "The transition across r²SCAN+rVV10's least direct gap, at a point near k = (0.03, 0, 0), is allowed: its Kane energy 2|p|²/m is 2.24 eV, as a mean over polarisations (0.47 across c and 5.8 along c).", "The polarisations' onsets lie close together: their spread, from where one reaches 1 per μm to where all do, is 0.05 eV.", "Up to 8 eV, the mean ε₂, smoothed by 0.1 eV, has a peak of 22 at 3.6 eV.", "Light of 589 nm lies above the direct gap, so the index there is the real part of a complex one, which we haven't tested and which can change fast with the wavelength. The mean index rises by 0.4385 from 656 to 486 nm, for an Abbe number of 6.6, which doesn't count, since the crystal absorbs at or near those wavelengths.", "Sunlight (AM1.5G) offers 60.9 mA/cm² above the band gap of 0.69 eV, of which a film 500 nm thick on a mirror, with no reflection at its front, absorbs 42.0 by direct transitions. With only the radiative loss of a perfect absorber with that gap, a film's efficiency would be 15.6%. With so indirect a gap a real film also absorbs with a phonon's help, as silicon does, and could be far more efficient.", "Spin–orbit coupling, which is left out, narrows the least direct gap by 0.49 eV, and may move the onsets by as much. The absorption at 589 nm could then be much stronger. A solar cell's efficiency could be far from this one.", "The remaining notes are on the crystal's structure and ground state.", "The crystal lies 65 meV per atom above another structure of this formula, a measured one (COD 9013402) in space group Fm-3m."]}, "run_times": {"this_property": ["HSE06 single point with band energies (4 atoms, 196 k-points, bands at 5 k-points): 15 s on 16 vCPUs (AMD EPYC).", "r²SCAN+rVV10 single point with independent-particle optics (4 atoms, 405 k-points, 41 bands, k·p interpolation between the k-points): 21 s on 4 vCPUs (AMD EPYC).", "r²SCAN+rVV10 single point with independent-particle optics (4 atoms, 405 k-points, 1 k-point for the optics, 7 empty bands): 12 s on 4 vCPUs (AMD EPYC).", "Together these used 6.2 vCPU-minutes."]}}